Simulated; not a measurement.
{"step": "Al(C2H5)Cl2* → Al(C2H5)Cl* + Cl*", "face": "RhAl(110)", "about": "Part of a network of reactions for the thermal atomic layer deposition of RhAl on itself. The slab was cut from the crystal at rev-vdW-DF2's lattice (a = 2.990 Å), and is 6.4 Å thick, with its lowest 50% of atoms held and Al and Rh outermost. In rev-vdW-DF2 it had the lowest surface energy of 8 endings of 5 low-index faces that aren't polar, each in its smallest cell, at chemical potentials midway between those of the film's equilibria with its two neighbouring solids. In rev-vdW-DF2's tests of this slab with Cl, CO and an adatom, a finer k-mesh than the energies' moved an energy of adsorption by up to 0.04 eV (2.3%), a wider cell (where the site was the same) by 0.009 eV (0.5%), and more held layers by 0.06 eV (3.7%), where the percentages are of those energies' mean size.", "method": "Plane-wave PAW DFT in our DFT code. rev-vdW-DF2 made the structures and vibrations, from starts that learned potentials proposed, and r²SCAN+rVV10, optB88-vdW and RPBE are single points on those structures. optB88-vdW is close kin to rev-vdW-DF2, so their agreement shows little, and RPBE has no dispersion, so it binds large fragments too weakly. A star marks what is adsorbed. Each fragment is alone in its cell on a clean face, where a film that grows is crowded and rough. Energies are electronic, with no zero-point energy unless they say so. The slab is Al32Rh32, with its lowest 32 atoms held, in a cell of 1.01 nm² by 25 Å, with a dipole correction. Its k-mesh is 2×2 shifted for structures and 3×3 for energies, which are extrapolated from a Gaussian smearing of 0.2 eV. Each energy had a search for lower electronic states. rev-vdW-DF2's also tested for a magnet, and the other methods have spin only where it found one. Wavenumbers are with the slab held still, so by the reduced mass the stretch of a bond to one of its atoms is too low, by up to about half where that atom is much the lighter. Reactants and products are each at their lowest found, and apart, from runs that aren't among those timed here. Free molecules and solids were relaxed in rev-vdW-DF2 too, in cells and meshes of their own, and each method has one cutoff for them and the slab. Atoms count as bonded within 1.22 times the sum of their covalent radii plus 0.1 Å, and hollows of different stacking aren't told apart.", "search": "The learned potential PET-MAD began 18 scans and 40 guesses with the bonds half made, and refined the lowest, which it also tried at 24 other places. Another learned potential climbed from 32 copies of the lowest tops. DFT tried 3 of the lowest paths, and a lower one may exist. Moves between sites and conformers are taken to be faster than the step. One calculator jumped between all these structures, which is the likely cause of any warning on its trajectory's energy.", "known_errors": ["Against 15 barriers of small molecules on Ru, Rh, Ir and NiAl, derived from measurements (three are those of functionals that match molecular beams, one of them RPBE), the mean absolute error was 0.41 eV (46% of the mean size) in rev-vdW-DF2, 0.50 (55%) in r²SCAN+rVV10, 0.35 (39%) in optB88-vdW and 0.16 (18%) in RPBE. On average rev-vdW-DF2 put the 7 from the gas 0.56 eV (77%) too low, the 5 splittings on the surface 0.29 eV (31%) too low and the 3 recombinations 0.28 eV (22%) too high. In rev-vdW-DF2, 29 differences between them of over 0.2 eV (0.87 on average) were 58% off, and 86% had the right sign. So rev-vdW-DF2 missed our pass mark (0.2 eV and 25%, with differences under 50% off and 85% right in sign). RPBE met it. Trends between faces are barely tested. No measured case had a halogen, a precursor or a large ligand, or was on Mo or a silicide.", "In all 26 whole reactions that were checked against tabulated enthalpies (of metal halides, carbonyls and RuO₄), all four methods put the way from the gaseous precursor to the film too far uphill, by a mean 1.6 to 1.9 eV a molecule (47% to 57% of the mean size). Their spread doesn't show this error, and how it's shared among the steps is unknown.", "A random 162 steps were searched again on PET-MAD alone, about three times as hard and from another seed. In rev-vdW-DF2 its top was over 0.1 eV lower (about 14% of a typical barrier) in 24, and that much higher in 11. Only 10 of the lower ones were converged saddles that lead to the products, and those were at most 0.5 eV lower.", "As a test of the program alone, VASP made r²SCAN+rVV10 single points on the same structures for 1099 steps of smaller fragments without spin. Its barriers differed from our DFT code's by a mean 0.004 eV (0.6% of their mean size), and by at most 0.03."], "outcome": "The top is a saddle that was converged on DFT's forces, with a negative curvature along its mode. DFT relaxations from its two sides gave the structures before and after it. Those could stop at 0.05 eV/Å, so either may be a shelf and no true minimum.", "top_above_the_reactants_eV": {"rev-vdW-DF2": 0.1, "r²SCAN+rVV10": 0.13, "optB88-vdW": 0.1, "RPBE": 0.1, "range": "0.03 eV, 28% of their mean size (0.03 eV without RPBE)"}, "top_above_the_free_molecule_eV": {"rev-vdW-DF2": -1.84, "r²SCAN+rVV10": -2.07, "optB88-vdW": -1.83, "RPBE": -0.65, "range": "1.42 eV, 89% of their mean size (0.24 eV without RPBE)", "signs": "agree"}, "reaction_energy_eV": {"rev-vdW-DF2": -0.04, "r²SCAN+rVV10": -0.03, "optB88-vdW": -0.02, "RPBE": -0.08, "range": "0.06 eV, of values near zero (0.02 eV without RPBE)", "signs": "too near zero to tell"}, "rates": {"about": "By transition-state theory, at kT/h over the highest in free energy of the top and the two sides, with no tunnelling, diffusion or count of equivalent paths. Where two fragments meet, a constant is per site, and is to be multiplied by both coverages. The adsorbate's atoms vibrate harmonically on a rigid slab, with imaginary modes and those under 50 cm⁻¹ raised to that, which understates the entropy of what is loosely bound.", "°C": [200, 300, 400], "forward": {"rev-vdW-DF2_zero_point_change_to_the_top_eV": -0.01, "rev-vdW-DF2_prefactor_over_the_top_at_300_°C_per_s": "3.2e+12", "log10_rate_constant_per_s": {"rev-vdW-DF2": [11.5, 11.7, 11.9], "r²SCAN+rVV10": [11.2, 11.5, 11.6], "optB88-vdW": [11.5, 11.7, 11.8], "RPBE": [11.6, 11.7, 11.9], "range": [0.4, 0.2, 0.3], "range_without_RPBE": [0.3, 0.2, 0.3]}}, "backward": {"rev-vdW-DF2_zero_point_change_to_the_top_eV": 0.0, "rev-vdW-DF2_prefactor_over_the_top_at_300_°C_per_s": "3.7e+12", "log10_rate_constant_per_s": {"rev-vdW-DF2": [11.2, 11.4, 11.6], "r²SCAN+rVV10": [10.9, 11.2, 11.4], "optB88-vdW": [11.4, 11.6, 11.7], "RPBE": [10.8, 11.1, 11.3], "range": [0.6, 0.5, 0.4], "range_without_RPBE": [0.5, 0.4, 0.3]}}, "from_the_gas": {"about": "Of an ideal gas that is trapped at every collision, and then either leaves or takes this step, on 15 sites a nm².", "collisions_per_site_and_s_at_10_Pa": [7200.0, 6500.0, 6000.0], "log10_chance_per_collision": {"rev-vdW-DF2": [0.0, 0.0, 0.0], "r²SCAN+rVV10": [0.0, 0.0, 0.0], "optB88-vdW": [0.0, 0.0, 0.0], "RPBE": [0.0, -0.1, -0.4], "range": [0.0, 0.1, 0.4], "range_without_RPBE": [0.0, 0.0, 0.0]}}}, "in_rev-vdW-DF2": {"apart": {"Al(C2H5)Cl2*": "Al to 1 Al and 1 Rh; Cl to 1 Rh; Cl to 1 Al and 1 Rh", "Al(C2H5)Cl*": "Al to 2 Al and 2 Rh; Cl to 1 Al", "Cl*": "Cl to 1 Al and 2 Rh"}, "along_the_path": {"before": {"eV_against_the_top_on_the_structures_mesh": -0.11, "parting_Al1–Cl9_Å": 2.53, "bonded": "Al to 1 Al and 1 Rh; Cl to 1 Al and 1 Rh; Cl to 1 Rh"}, "top": {"eV_against_the_top_on_the_structures_mesh": 0.0, "parting_Al1–Cl9_Å": 2.98, "bonded": "Al to 1 Al and 1 Rh; Cl to 1 Al and 1 Rh; Cl to 1 Rh"}, "after": {"eV_against_the_top_on_the_structures_mesh": -0.05, "parting_Al1–Cl9_Å": 3.94, "bonded": "Al to 1 Rh; Cl to 1 Al and 2 Rh; Cl to 1 Rh"}}, "at_the_top": {"bonds_to_the_slab_Å": {"Al1–Rh(s)": [2.38], "Al1–Al(s)": [3.17], "Cl9–Al(s)": [2.47], "Cl9–Rh(s)": [2.56], "Cl10–Rh(s)": [2.66]}, "own_bonds_Å": {"Al1–C2": 1.97, "C2–C5": 1.53, "Al1–Cl10": 2.27}, "bader_charge_e": -0.07, "bader_charges_e": {"Al1": 2.03, "C2": -0.66, "C5": 0.03, "Cl9": -0.69, "Cl10": -0.74}, "work_function_eV": {"clean": 5.05, "with_it": 4.93}, "d_band_centre_of_the_bonded_atoms_when_clean_eV": -1.61, "largest_move_of_a_slab_atom_Å": 0.15, "wavenumbers_cm-1": "20i 45 47 55 74 82 110 127 138 194 208 231 274 361 581 609 896 929 988 1150 1206 1362 1386 1434 1445 2888 2909 2954 2966 2992", "structure_Å": "Al1 0.00 0.00 2.15; C2 -0.82 -0.64 3.82; H3 -0.05 -0.66 4.61; H4 -1.54 0.15 4.12; C5 -1.52 -2.00 3.71; H6 -0.80 -2.82 3.57; H7 -2.12 -2.23 4.60; H8 -2.21 -2.04 2.84; Cl9 1.80 -2.38 2.07; Cl10 1.33 1.80 2.53; Al(s) 2.17 -0.17 -0.15; Rh(s) -0.45 -0.14 -0.18; Al(s) 0.39 -2.55 0.06; Rh(s) 3.05 -2.65 -0.14; Rh(s) 1.26 2.28 -0.09"}}, "notes": ["No barrier was sought between the gas and its adsorbed state."], "run_times": ["a search for a fragment's poses with the learned potential PET-MAD (74 atoms): 857 s on 16 vCPUs (Intel Xeon).", "a search for a step's saddles with the learned potential PET-MAD (74 atoms): 769 s on 16 vCPUs (Intel Xeon).", "rev-vdW-DF2 search for a saddle and its ends in our DFT code, with the learned potential PET-MAD choosing the steps (74 atoms): 1,034 s on 16 vCPUs (AMD EPYC).", "rev-vdW-DF2 relaxation of a slab in our DFT code (64 atoms): 21 s on 16 vCPUs (AMD EPYC).", "rev-vdW-DF2 single point on a slab in our DFT code, with a search for lower electronic states, 3 runs (64 to 74 atoms): 12 to 196 s each on 16 vCPUs (AMD EPYC).", "r²SCAN+rVV10 single point on a slab in our DFT code, with a search for lower electronic states, 2 runs (64 to 74 atoms): 72 to 146 s each on 16 vCPUs (AMD EPYC, Intel Xeon).", "optB88-vdW single point on a slab in our DFT code, with a search for lower electronic states, 2 runs (64 to 74 atoms): 21 to 88 s each on 16 vCPUs (AMD EPYC, Intel Xeon).", "RPBE single point on a slab in our DFT code, with a search for lower electronic states, 2 runs (64 to 74 atoms): 18 to 35 s each on 16 vCPUs (AMD EPYC).", "searches for saddles and their ends with a learned potential, and not DFT (74 atoms): 11 s on one shared H100.", "rev-vdW-DF2 force constants of an adsorbate by finite differences in our DFT code, 2 runs (74 atoms): 289 to 360 s each on 16 vCPUs (AMD EPYC)."]}